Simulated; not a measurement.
{"property": "capture of carriers at a defect's level", "host": "β-Si₃N₄", "formula": "Si3N4", "space_group": "P6_3/m", "defect": "P on a site of Si next to Ti on a site of Si", "symbol": "P_Si–Ti_Si", "level": "(0/-1)", "method": "Every value is calculated by DFT, and not measured, in our plane-wave PAW DFT code. Each is under its method's name: the screened hybrid HSE06; DD-r²SCAN, which is r²SCAN with a share of 1/ε∞ = 0.248 of unscreened exact exchange; the middle-range hybrid HISS; or plain r²SCAN, whose gap is too narrow. The cell has 168 sites, on r²SCAN's lattice, with one mean-value k-point and smooth cutoffs centred on 480 eV (HSE06 and HISS) and 510 eV (DD-r²SCAN and r²SCAN). Each charge's start came from a search of many sites, shapes and spins in r²SCAN and HSE06, on an earlier build. HSE06 relaxed those starts. To find two states that a downhill path joins, one charge's structure is then given the other charge and relaxed. Each method relaxed both states at those spins, and followed each along the line through the minima, with closed shells kept unpolarised. Lower electronic states were searched for at both minima's structures, and not at the other points. The points take a looser SCF tolerance than the default, which moved a test's energy by under 0.2 meV. Where the carrier leaves its orbital on the defect, the difference of the two curves is extended as a straight line. Levels have Kumagai and Oba's correction (Phys. Rev. B 89, 195205), and count from that method's own band edges. The ions beyond the cell are added, as a second vibration that a point charge displaces, to the relaxation energies, Huang–Rhys factors, light, barriers and cross-sections. Cross-sections follow Alkauskas, Yan and Van de Walle (Phys. Rev. B 90, 075202), on each method's anharmonic curves. All take HSE06's electron–phonon coupling with the bands within 26 meV of the edge, uncorrected for the cell's charge, and a point charge's Sommerfeld factor at HSE06's harmonic mean mass. That analysis is by our own code. There is no spin–orbit coupling, dispersion term, vibrational entropy or narrowing of the gap by vibrations.", "lab_check": {"result": "This kind missed most of the marks that were set before it was compared with measurements. Only its levels passed. The figures are HSE06's, mostly for Si, Ge and GaN, and no gate oxide or silicon nitride was checked.", "levels": "Passed in HSE06 and DD-r²SCAN, and missed in the other two. 55 of 57 were found, and missed by 0.13 eV on average (10% of the gap), and by up to 0.67. DD-r²SCAN's missed by 0.13, HISS's by 0.18 and r²SCAN's by 0.28. Differences within a host missed by 0.14 eV, which is 90% of their mean size, though those over 0.2 eV had the right sign in 93% of pairs. The only three in oxides (Ga₂O₃ and ZnO) were all about 0.4 eV too shallow (34 to 71% of their depth). HSE06's gaps of GaN and AlN are 8% too narrow, and the other hybrids' 5 to 16% too wide. Oxides' gaps may be further off.", "relaxation_energies": "Missed. 20 were too large by 0.17 eV on average (53% of the measured mean), as an offset and not a factor, and the other hybrids' were larger still. In GaN about 0.07 eV of that comes from how the measured ones are defined. Changes within a host were good to 28%, and those over 0.1 eV had the right sign in 96% of pairs. Ten phonon energies were 37% too low, largely as they leave out the ions beyond the cell.", "light": "Missed. All 16 energies were too low, by 0.45 eV on average (17%; DD-r²SCAN's missed by 12% and HISS's by 11%) and by up to 1.3 in ZnO, though changes over 0.2 eV within a host all had the right sign. Ten widths in GaN were within 11% on average, but their order was unreliable.", "cross_sections": "Missed badly. 30 of 44 got a value. The 16 that release under three times their relaxation energy were off by a median factor of 10, and by up to 10⁵. The other 14 were off by a median factor of about 6,000, and by up to 10¹⁰ or more, nearly all too low, as were all 7 at attractive centres.", "barriers": "Missed. The cross-sections' own had a value for only 11, which missed by 0.02 eV on average, or as much as their size. Of the 16 classical barriers on the curves, 8 were under 0.1 eV, and the rest were 0.12 to 2.3 eV. So a high barrier or a small cross-section here doesn't show that the real capture is slow."}, "known_error": "A random sample, of 69 levels of 25 defects, was repeated in HSE06 in a cell about twice as large, at one k-point. In gaps over 2 eV the levels moved by 0.3% of the gap on average, the relaxation energies by 1.5% of their mean and the barriers by 5% of theirs. In narrower gaps those were 1.3%, 7% and 27%, the last mostly in a few cases. Cross-sections typically moved under twofold, but at worst by over 10⁵ (in Ge). By the later, fuller set of those repeats, about one in nine distances between the minima, and one in seven Huang–Rhys factors, moved by 10% or more. Searching 26 crossings in all coordinates changed their barriers by about 20% of their mean, and lowered 5 by over 0.1 eV. In a small cell, VASP's HSE06 repeated 172 sums of the two relaxation energies to 0.3% of their mean in the wider gaps, and to 0.5% in the narrower. In one more it ended in another electronic state, and was 55% higher. A barrier that rests on an extended curve is rough. Searching 61 defects again, with three times the random moves, found a lower state at 7 of their 183 stable charges (4%).", "definitions": "Q is the mass-weighted distance along the straight line from the higher charge's minimum (x = 0) to the lower's (x = 1). A charge's relaxation energy is its energy at the other's structure above its own minimum. Its phonon energy is from the cell's curvature along Q about that minimum, and its Huang–Rhys factor counts the phonons in its relaxation. A barrier on the curves is the least classical energy at which the two states meet, with the carrier at its band's edge. Tunnelling or a crossing off the line can make a real activation energy far lower, and a repulsive centre's field adds to it. Marcus's is (released − λ)²/4λ, for the mean relaxation energy λ, where the two are within twofold. A capture is inverted if it releases more than the final charge's relaxation energy. Light's energies are vertical ones, between the level and that band's edge. They're given where they lie in the gap and both charges keep the carrier on the defect, and don't show that it glows. A width is at half height, for a Gaussian. It takes one vibration along the line for all those in the cell, and so is narrower than they would give wherever soft and stiff ones both take part. A cross-section is for direct capture by many phonons alone, into one final structure, and is the coefficient over √(3kT/m), with the density-of-states mass. It leaves out capture through excited or hydrogen-like states, other vibrations, Auger capture and light, so a real one can be far larger. The carrier is taken to be in its band, though many oxides trap holes by themselves. A host's atom between the sites, with an empty site beside it, has sometimes just swung aside by about 1 Å, with its bonds whole. A small v is a vacancy.", "notes_with_values_in_HSE06_unless_they_name_another_method": ["Some of these results are doubtful; see the notes after them."], "band_gap_eV": {"HSE06": 5.77, "DD-r²SCAN": 6.95, "HISS": 6.62, "r²SCAN": 4.99}, "level_above_valence_band_eV": {"HSE06": 4.79, "DD-r²SCAN": 5.46, "HISS": 5.43, "r²SCAN": 4.02}, "distance_between_the_minima_u½Å": {"HSE06": 2.42, "DD-r²SCAN": 1.6, "HISS": 1.42, "r²SCAN": 2.39}, "longest_move_of_an_atom_Å": {"HSE06": 0.24, "DD-r²SCAN": 0.16, "HISS": 0.16, "r²SCAN": 0.25}, "part_of_each_relaxation_energy_from_ions_beyond_the_cell_eV": 0.21, "states": [{"charge": 0, "net_spin_μB": 1, "structure_in_HSE06": "One Ti lies on a 4-fold site of Si, with 4 N at 1.91 to 1.99 Å. One P lies on a 4-fold site of Si, with 4 N at 1.58 to 1.67 Å. Those two atoms are 3.01 Å apart.", "relaxation_energy_eV": {"HSE06": 1.52, "DD-r²SCAN": 0.88, "HISS": 0.79, "r²SCAN": 1.42}, "phonon_energy_meV": {"HSE06": 46, "DD-r²SCAN": 47, "HISS": 50, "r²SCAN": 45}, "Huang_Rhys_factor": {"HSE06": 30.0, "DD-r²SCAN": 16.0, "HISS": 13.0, "r²SCAN": 29.0}}, {"charge": -1, "net_spin_μB": 0, "structure_in_HSE06": "One Ti lies 0.34 Å from a 4-fold site of Si, with 5 N at 1.90 to 2.76 Å. One P lies on a 4-fold site of Si, with 4 N at 1.55 to 1.67 Å. Those two atoms are 3.06 Å apart.", "relaxation_energy_eV": {"HSE06": 1.03, "DD-r²SCAN": 0.76, "HISS": 0.75, "r²SCAN": 1.03}, "phonon_energy_meV": {"HSE06": 41, "DD-r²SCAN": 44, "HISS": 48, "r²SCAN": 42}, "Huang_Rhys_factor": {"HSE06": 22.0, "DD-r²SCAN": 14.0, "HISS": 13.0, "r²SCAN": 21.0}}], "electron_capture": {"reaction": "P_Si–Ti_Si(0) + e⁻ → P_Si–Ti_Si(-1)", "centre": "neutral", "energy_released_eV": {"HSE06": 0.97, "DD-r²SCAN": 1.49, "HISS": 1.2, "r²SCAN": 0.97}, "barrier_on_the_curves_eV": {"HSE06": 0.0, "HISS": 0.08, "r²SCAN": 0.0}, "Marcus's_barrier_eV": {"HSE06": 0.02, "DD-r²SCAN": 0.14, "HISS": 0.06, "r²SCAN": 0.01}, "emitted_light_eV": {"DD-r²SCAN": 0.74, "HISS": 0.45}, "its_width_at_0_K_eV": {"DD-r²SCAN": 0.5}, "absorbed_light_that_frees_the_carrier_eV": {"HSE06": 2.49, "DD-r²SCAN": 2.38, "HISS": 1.99, "r²SCAN": 2.39}, "doubts_on_the_cross_section": "A value over 6.0e-14 cm² passes what s-wave scattering allows at 300 K, so it only shows that the capture is very fast.", "direct_multiphonon_cross_section_at_300_K_cm²": {"HSE06": 8.5e-14, "DD-r²SCAN": 7.4e-16, "HISS": 6.9e-15, "r²SCAN": 8e-14}, "its_range_among_the_hybrids_in_decades": 2.1, "in_HSE06": {"coupling_eV_per_u½Å": 0.08, "coupling_taken_at": "P_Si–Ti_Si(-1)", "Sommerfeld_factor_at_300_K": 1.0, "coefficient_at_300_K_cm³_per_s": 1.2e-06, "cross_section_cm²": {"150 K": 1.3e-13, "450 K": 6.4e-14}, "its_activation_energy_near_300_K_eV": -0.02}}, "hole_capture": {"reaction": "P_Si–Ti_Si(-1) + h⁺ → P_Si–Ti_Si(0)", "centre": "attractive", "energy_released_eV": {"HSE06": 4.79, "DD-r²SCAN": 5.46, "HISS": 5.43, "r²SCAN": 4.02}, "barrier_on_the_curves_eV": {"DD-r²SCAN": "over 2.5", "HISS": "over 2.5"}, "Marcus's_barrier_eV": {"HSE06": 2.43, "DD-r²SCAN": "over 2.5", "HISS": "over 2.5", "r²SCAN": 1.59}, "emitted_light_eV": {"HSE06": 3.27, "DD-r²SCAN": 4.57, "HISS": 4.63, "r²SCAN": 2.6}, "its_width_at_0_K_eV": {"HSE06": 0.68, "DD-r²SCAN": 0.58, "HISS": 0.56, "r²SCAN": 0.67}, "absorbed_light_that_frees_the_carrier_eV": {"DD-r²SCAN": 6.21, "HISS": 6.18}, "doubts_on_the_cross_section": "In HSE06 the capture releases over three times its relaxation energy, where one vibration gives far too little, and other routes usually take over. An attractive centre often captures much faster through its hydrogen-like states.", "direct_multiphonon_cross_section_at_300_K_cm²": {"HSE06": "under 1e-24", "DD-r²SCAN": "under 1e-24", "HISS": "under 1e-24", "r²SCAN": "under 1e-24"}, "in_HSE06": {"coupling_eV_per_u½Å": 0.0042, "coupling_taken_at": "P_Si–Ti_Si(-1)", "Sommerfeld_factor_at_300_K": 21.0}}, "agreement_between_methods": {"the_level_lies": {"in the gap's upper half": "HSE06, DD-r²SCAN, HISS and r²SCAN"}, "the_lower_barrier_on_the_curves_is": {"the electron's": "HSE06, DD-r²SCAN, HISS and r²SCAN"}, "the_electron's_capture_is": {"not inverted": "HSE06 and r²SCAN", "inverted": "DD-r²SCAN and HISS"}, "the_hole's_capture_is": {"inverted": "HSE06, DD-r²SCAN, HISS and r²SCAN"}, "range_of_λ_among_the_hybrids_as_percent_of_its_mean": 53}, "atoms_in_HSE06": {"orbital_that_takes_the_carrier": "By Löwdin's projections at x = 0.5 and one k-point, which can make like atoms differ, it has 63% on Ti1 (mostly d) and 8% on Si2 (mostly p), and 2% on the half of the atoms that is furthest from the defect.", "bonds_and_near_distances_that_change_most_Å_from_0_to_-1": ["Si2–N10 1.735 → 1.866", "N8–Ti1 2.847 → 2.764", "Si1–N11 1.743 → 1.815", "N7–Ti1 1.979 → 2.047", "Si3–N9 1.744 → 1.700", "N6–Ti1 1.916 → 1.958"], "columns": "atom | place at x = 0, in Å from the defect's middle | move to x = 1, in Å | moments at x = 0 and 1, in μB | Bader charges likewise", "nearest_atoms": ["Ti1 | 0.07 0.06 1.50 | 0.04 0.16 -0.02 | 0.79 0.00 | 1.90 1.70", "P1 | -0.07 -0.06 -1.50 | 0.00 -0.06 -0.05 | 0.01 0.00 | 3.61 3.62", "N1 | -0.06 0.94 -0.28 | -0.01 -0.07 -0.08 | 0.02 0.00 | -2.23 -2.26", "N2 | -0.11 0.83 -2.90 | 0.01 -0.03 -0.03 | 0.00 0.00 | -2.32 -2.33", "N3 | 1.26 -1.07 -1.46 | 0.01 -0.04 -0.04 | 0.00 0.00 | -2.31 -2.32", "N4 | -1.41 -1.06 -1.45 | 0.00 -0.04 -0.03 | 0.00 0.00 | -2.32 -2.33", "N5 | -0.06 0.98 3.17 | -0.02 -0.03 0.05 | 0.01 0.00 | -2.23 -2.27", "N6 | 1.49 -1.23 1.46 | -0.02 0.04 0.00 | 0.01 0.00 | -2.21 -2.24", "N7 | -1.53 -1.10 1.49 | 0.03 0.05 -0.01 | 0.02 0.00 | -2.25 -2.26", "N8 | 2.65 1.26 1.48 | 0.01 0.00 0.00 | 0.00 0.00 | -2.39 -2.39", "Si1 | -0.26 2.64 2.98 | 0.01 -0.06 -0.11 | 0.02 0.00 | 3.19 3.13", "Si2 | -0.26 2.63 -0.02 | 0.05 -0.13 0.20 | 0.03 0.00 | 3.19 2.87", "N9 | -1.10 3.00 1.47 | -0.08 0.13 0.03 | 0.01 0.00 | -2.39 -2.43", "N10 | -1.12 3.11 -1.46 | 0.02 -0.05 0.09 | 0.00 0.00 | -2.39 -2.37", "N11 | -1.10 3.13 4.43 | 0.01 -0.01 -0.04 | 0.00 0.00 | -2.39 -2.38", "Si3 | -2.68 3.74 1.48 | -0.06 0.07 0.01 | 0.00 0.00 | 3.18 3.19"]}, "curves_in_HSE06": {"columns": "x | Q in u½Å | the cell's energy in eV above its own minimum, of P_Si–Ti_Si(0) | of P_Si–Ti_Si(-1). Brackets mark a point that the curve leaves out, as one charge's electrons are changing their state there or before it, and a dash one that wasn't obtained.", "points": ["-1.28 | -3.09 | 2.602 | (4.011)", "-0.95 | -2.29 | 1.404 | 2.774", "-0.63 | -1.52 | 0.608 | 1.900", "-0.32 | -0.76 | 0.151 | 1.291", "0.00 | 0.00 | 0.000 | 0.823", "0.25 | 0.60 | 0.089 | 0.504", "0.50 | 1.21 | 0.345 | 0.244", "0.75 | 1.81 | 0.754 | 0.067", "1.00 | 2.42 | 1.313 | 0.000", "1.37 | 3.31 | 2.457 | 0.184", "1.65 | 4.00 | 3.640 | 0.636", "1.93 | 4.67 | 5.127 | 1.434", "2.21 | 5.34 | 6.909 | 2.634"]}, "host_crystal": {"primitive_cell_Å": ["0.0000 0.0000 -2.9061", "3.8027 -6.5865 0.0000", "-7.6055 0.0000 0.0000"], "supercell_matrix": [[0, 2, 1], [0, 1, -1], [-4, -1, 0]], "nearest_image_Å": 13.2, "means_over_directions_in_r²SCAN": {"optical_permittivity": 4.02, "static_permittivity": 7.75, "mean_longitudinal_optical_phonon_meV": 130}, "masses_of_one_band_and_valley_in_HSE06": {"electron": {"density_of_states": 0.71, "harmonic_mean": 0.47}, "hole": {"density_of_states": 1.0, "harmonic_mean": 0.96}}}, "notes_on_the_results": {"notes_with_values_in_HSE06_unless_they_name_another_method": ["This P_Si–Ti_Si(-1) lies 0.16 eV above the lowest that was found at that charge, and so is metastable. The level between the two charges' lowest states is at 4.63 eV from the valence band's edge.", "P_Si–Ti_Si(-1) is never the lowest charge (a negative U), by at least 0.26 eV: 0 and -2 are equal at 4.37 eV from the valence band's edge.", "At its own structure P_Si–Ti_Si(-1) has a lower electronic state than the one whose values are given: by 0.21 eV in DD-r²SCAN (net spin 2 μB) and 0.27 eV in HISS (net spin 2 μB).", "At the other charge's structure P_Si–Ti_Si(-1) has a lower electronic state than the one whose values are given: by 0.48 eV in HSE06 (net spin 2 μB), 0.31 eV in DD-r²SCAN (net spin 2 μB), 0.27 eV in HISS (net spin 2 μB) and 0.39 eV in r²SCAN (net spin 2 μB)."]}, "run_times": ["HSE06 relaxation and search for lower electronic states in our DFT code, 4 runs (168 atoms): 27 to 38 s each on one H100.", "HSE06 in our DFT code: both charges' relaxations, the points of both curves, and the searches for lower electronic states (168 atoms): 210 s on one H100.", "HSE06 relaxation of the perfect supercell, and band edges in the primitive cell, in our DFT code (168 atoms): 27 s on one H200.", "HSE06 electron–phonon couplings with the band edges in our DFT code (168 atoms): 56 s on one H100.", "DD-r²SCAN in our DFT code: both charges' relaxations, the points of both curves, and the searches for lower electronic states (168 atoms): 376 s on one H100.", "DD-r²SCAN relaxation of the perfect supercell, and band edges in the primitive cell, in our DFT code (168 atoms): 17 s on one H200.", "HISS in our DFT code: both charges' relaxations, the points of both curves, and the searches for lower electronic states (168 atoms): 382 s on one H100.", "HISS relaxation of the perfect supercell, and band edges in the primitive cell, in our DFT code (168 atoms): 37 s on one H200.", "r²SCAN in our DFT code: both charges' relaxations, the points of both curves, and the searches for lower electronic states (168 atoms): 836 s on 32 vCPUs (AMD EPYC 9755).", "r²SCAN relaxation of the perfect supercell, and band edges in the primitive cell, in our DFT code (168 atoms): 12 s on 32 vCPUs (AMD EPYC)."]}